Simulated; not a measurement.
{"formula": "Ca5Al2P6", "space_group": "Pbam", "property": "Bader charges", "method": {"name": "r²SCAN, with Bader's analysis of the density", "program": "our DFT code", "known_error": "In our tests on over 100 crystals, our DFT code's and VASP's mean charges of an element differed by 0.01 e in the median, and by about 0.3 e at most, in perchlorates, where our DFT code's match a calculation with all the electrons."}, "notes": ["Sites are numbered by element in the order of the structure's list, and are given only where an element's atoms differ by 0.05 e or more.", "A Bader charge is not an oxidation state: in a salt it's usually smaller, and in an alloy it also counts how the atoms share the space.", "Our own script averages the atoms' charges, and gives any maximum of the density on a bond between two like atoms of a non-metal or metalloid to those atoms."], "structure": {"cell": {"a": 11.111, "b": 12.765, "c": 4.026}, "sites": [["Ca", "2a", 0, 0, 0], ["Ca", "4g", 0.0891, 0.2536, 0], ["Ca", "4g", 0.1782, 0.5101, 0], ["Al", "4h", 0.1707, 0.7115, 0.5], ["P", "4g", 0.1592, 0.8134, 0], ["P", "4h", 0.0139, 0.4121, 0.5], ["P", "4h", 0.1594, 0.1008, 0.5]], "relaxed_in": "r²SCAN", "starting_structure": "a calculated one from the Alexandria database"}, "values": {"mean_charges_e": {"Ca": 1.43, "Al": 2.06, "P": -1.88}, "charges_of_unlike_sites_e": {"P1": -2.1, "P2": -1.45, "P3": -2.09}, "mean_basin_volumes_Å3": {"Ca": 13.6, "Al": 7.0, "P": 33.9}}, "ground_state": {"method": "r²SCAN", "program": "our DFT code", "energy_above_hull_meV_per_atom": 12, "magnetic_order": "none"}, "notes_on_the_results": {"notes": ["The remaining notes are on the crystal's structure and ground state.", "At its size, the gap in r²SCAN is typically 20 to 40% too narrow, by our tests, and can be under half the real one."]}, "run_times": {"this_property": ["Our DFT code, r²SCAN single point with Bader charges (26 atoms, 84 k-points): 19 s on 16 vCPUs (AMD EPYC)."]}}